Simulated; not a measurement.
{"formula": "TiSe5", "space_group": "Cmcm", "property": "plasma frequency and Fermi velocity", "method": {"name": "r²SCAN+rVV10", "program": "The DFT code and BoltzTraP2 26.3.1", "known_error": "In our tests on 28 metals, its plasma frequencies missed the measured ones by 13% in the median and were mostly too high, most of all in the magnets Fe and FeSn, at 1.7 and 2.6 times the measured."}, "caution": "Some of these results are doubtful; see the notes after them.", "values": {"plasma_frequency_eV": null, "rms_fermi_velocity_1e5_m_per_s": null, "resistivity_times_mean_free_path_1e-16_ohm_m2": null}, "structure": {"cell": {"a": 3.565, "b": 13.451, "c": 12.182}, "sites": [["Ti", "4c", 0, 0.1819, 0.25], ["Se", "4c", 0, 0.825, 0.25], ["Se", "8f", 0, 0.2841, 0.0634], ["Se", "8f", 0, 0.4314, 0.6543]], "relaxed_in": "r²SCAN+rVV10", "starting_structure": "a calculated one, made by putting other elements into a structure from the Materials Project or the Crystallography Open Database and relaxing it with the learned potential PET-OMat"}, "ground_state": {"method": "r²SCAN+rVV10", "program": "dft", "energy_above_hull_meV_per_atom": 4, "magnetic_order": "none"}, "notes_on_the_results": {"notes": ["BoltzTraP2 interpolated the bands from 2340 irreducible k-points. The sums over the Fermi surface are at 300 K, without spin–orbit coupling. The plasma frequency is Drude's, unscreened. All electrons are taken to have one mean free path λ, which isn't calculated. Correlations that make electrons heavier are left out. The figures below failed a check, so they are only a guide, and aren't given as values.", "The plasma frequency is 0.50 eV along a, 0.37 along c and 0.07 along b, with a root mean square of 0.36. The root-mean-square velocity is 4.56 × 10⁵ m/s.", "The resistivity times λ is 1000 × 10⁻¹⁶ Ω m² along a, 1700 along c and 32000 along b, with a harmonic mean of 1900. A product of over 999 isn't given as a value, since it is only rough, and the k-mesh's noise can make it far too low.", "With under 0.02 states per eV and atom at the Fermi level the sums are unsure, since the k-meshes may miss or misjudge such small pockets of carriers. The valence and conduction bands overlap by next to nothing, if at all, so the number of carriers depends strongly on the temperature.", "These figures aren't settled: between the two densest k-meshes that were used, the lowest, the middle and the highest plasma frequency differ by 0.04, 0.14 and 0.18 eV, and their root mean square by 37%.", "A plasma frequency under 0.2 eV may be mostly the k-mesh's noise.", "These figures fail our check of the slopes at some points, where the interpolated ones are about 22% too shallow.", "The remaining notes are on the crystal's structure and ground state.", "The ground state's bands, in r²SCAN+rVV10, touch or overlap only slightly, and that functional can close a real gap."]}, "run_times": {"this_property": ["r²SCAN+rVV10 single point with band energies, 10 runs (12 atoms, 80 k-points): from 13 s (bands at 144 k-points) to 96 s (bands at 1,170 k-points) on 16 vCPUs, summing to 6.3 min.", "BoltzTraP2, band interpolation and Boltzmann transport, 5 runs (12 atoms, 5 bands): from 2 s (68 irreducible k-points) to 26 s (2,340 irreducible k-points) on 4 vCPUs (Intel Xeon), summing to 38 s.", "Together these used 1.7 vCPU-hours."]}}